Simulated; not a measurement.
{"formula": "MgV2Ni9", "space_group": "P4/mmm", "property": "Bader charges", "method": {"name": "r²SCAN, with Bader's analysis of the density", "program": "our DFT code", "known_error": "In our tests on over 100 crystals, our DFT code's and VASP's mean charges of an element differed by 0.01 e in the median, and by about 0.3 e at most, in perchlorates, where our DFT code's match a calculation with all the electrons."}, "notes": ["Sites are numbered by element in the order of the structure's list, and are given only where an element's atoms differ by 0.05 e or more.", "A Bader charge is not an oxidation state: in a salt it's usually smaller, and in an alloy it also counts how the atoms share the space.", "Our own script averages the atoms' charges, and gives any maximum of the density on a bond between two like atoms of a non-metal or metalloid to those atoms.", "Electrons between the atoms, as in an electride, count as an atom's unless the density has a maximum there."], "structure": {"cell": {"a": 3.543, "c": 10.615}, "sites": [["Mg", "1a", 0, 0, 0], ["V", "2g", 0, 0, 0.33], ["Ni", "1c", 0.5, 0.5, 0], ["Ni", "2e", 0, 0.5, 0.5], ["Ni", "2h", 0.5, 0.5, 0.3389], ["Ni", "4i", 0, 0.5, 0.1775]], "relaxed_in": "r²SCAN", "starting_structure": "a calculated one from the Alexandria database"}, "values": {"mean_charges_e": {"Mg": 1.59, "V": 1.16, "Ni": -0.43}, "charges_of_unlike_sites_e": {"Ni1": -0.59, "Ni2": -0.37, "Ni3": -0.36, "Ni4": -0.46}, "mean_basin_volumes_Å3": {"Mg": 4.8, "V": 9.0, "Ni": 12.3}}, "ground_state": {"method": "r²SCAN", "program": "our DFT code", "energy_above_hull_meV_per_atom": 9, "magnetic_order": "none"}, "run_times": {"this_property": ["Our DFT code, r²SCAN single point with Bader charges (12 atoms, 726 k-points): 49 s on 4 vCPUs (AMD EPYC)."]}}